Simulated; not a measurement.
{"formula": "K3AgSe4", "space_group": "Immm", "property": "band gap", "method": {"name": "HSE06, without phonons or spin–orbit coupling, but for the values that name the coupling", "program": "dft", "known_error": "In our tests on 80 compounds of Cu or Ag, HSE06 missed the measured gap by 0.35 eV on average, and was usually too narrow."}, "notes": ["The change that spin–orbit coupling makes to the gap is from HSE06 made self-consistent with it.", "Coordinates of k are in the reciprocal axes of the conventional cell."], "structure": {"cell": {"a": 4.966, "b": 5.785, "c": 17.175}, "sites": [["K", "2a", 0, 0, 0], ["K", "4j", 0.5, 0, 0.3015], ["Ag", "2c", 0.5, 0.5, 0], ["Se", "8l", 0, 0.287, 0.3789]], "relaxed_in": "r²SCAN+rVV10", "starting_structure": "a calculated one from the Alexandria database"}, "values": {"band_gap_eV": 0.1, "gap_type": "indirect", "valence_top_at": "zone-boundary point k = (0, 0, 1)", "conduction_bottom_at": "zone-boundary point k = (0, 0.5, 0.5)", "least_direct_gap_eV": 1.35, "least_direct_gap_at": "zone-boundary point k = (0, 0.5, 0.5)", "band_gap_with_spin_orbit_eV": 0.09, "least_direct_gap_with_spin_orbit_eV": 1.34}, "ground_state": {"method": "r²SCAN+rVV10", "program": "dft", "energy_above_hull_meV_per_atom": 84, "band_gap_eV": 0.0, "magnetic_order": "none"}, "run_times": {"this_property": ["HSE06 single point with band energies, 2 runs (8 atoms): 20 s (40 k-points, bands at 4 k-points) and 22 s (64 k-points, bands at 3 k-points) on 16 vCPUs (Intel Xeon).", "HSE06 single point, 2 runs (8 atoms): 15 s (40 k-points) and 24 s (64 k-points) on 16 vCPUs (Intel Xeon).", "r²SCAN+SOC single point with band energies (8 atoms, 144 k-points, with a search for the band edges over many further k-points): 21 s on 16 vCPUs (Intel Xeon).", "HSE06+SOC single point with band energies (8 atoms, 40 k-points, bands at 1 k-point): 2.4 min on 16 vCPUs (Intel Xeon).", "r²SCAN single point, 2 runs (8 atoms): 9 s (36 k-points) and 33 s (392 k-points) on 4 vCPUs (Intel Xeon).", "r²SCAN single point with band energies (8 atoms, 200 k-points, bands at 184 k-points): 13 s on 16 vCPUs (Intel Xeon).", "Together these used 72 vCPU-minutes."]}}